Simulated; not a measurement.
{"formula": "RbMnBr2F", "space_group": "P4/mmm", "property": "orbital make-up of the electronic states", "method": {"name": "r²SCAN+U+rVV10 (U = 1.7 eV on Mn), with Löwdin's projections of the states", "program": "our DFT code", "known_error": "In our tests on eleven compounds of Cr to Ni, VASP's U, which acts on other orbitals than our DFT code's, gave the d states 1 to 9 points more of the valence edge, in one made the lowest empty state another band's, and moved the d states' centre up by up to 0.4 eV and the anion's p down by up to 0.6 in the five where those were compared, while another choice of orbitals often changes a share by 10 to 60% of itself."}, "notes": ["Our DFT code projects the states on free atoms' orbitals, made orthogonal by Löwdin's method, and our own script averages over energy, so counts and shares are approximate.", "A shell's centre is the mean energy of the middle 80% of its filled states, over all its element's atoms, and its marks are the means around their 10% and 90% points. Its count includes its share of the bonds, so a formally empty shell has one too.", "What a shell has below the lowest energy that is counted, as in the 2s bands of N, O and F, is left out, so its count can be short.", "Energies are from the valence-band top, and states are counted down to −12 eV, or −17 for Rb 4p. A shell may have gaps between its marks, so its centre is a mean and needn't be a level. Weight in a distant band can pull a mark far out, and the centre too.", "The U lowers the filled states of the shell that it acts on and raises the empty ones, so these figures depend on its size.", "The shares of the highest filled and the lowest empty state are means over any states that are degenerate with them. Those within 0.3 eV can differ, since a flatter band nearby can outweigh that state.", "These states are calculated without spin–orbit coupling, which would split Br 4p and Rb 4p.", "The remaining notes are on the crystal's structure and ground state.", "In our tests on five chlorides and bromides, the gap in r²SCAN with a U was up to 1.5 eV too narrow. We have tested no fluoride, whose gap may be several eV too narrow.", "r²SCAN+U+rVV10 can choose the wrong magnetic order, or give one to a crystal that really has none."], "caution": "Some of these results are doubtful; see the notes after them.", "values": {"filled_shells": {"Rb 4p": {"electrons_per_atom": 6.0, "centre_eV": -9.1, "lower_mark_eV": -9.3, "upper_mark_eV": -9.0}, "Mn 3d": {"electrons_per_atom": 5.2, "centre_eV": -2.28, "lower_mark_eV": -3.9, "upper_mark_eV": -0.3}, "Br 4p": {"electrons_per_atom": 5.7, "centre_eV": -1.36, "lower_mark_eV": -3.2, "upper_mark_eV": -0.4}, "F 2p": {"electrons_per_atom": 5.7, "centre_eV": -3.41, "lower_mark_eV": -5.1, "upper_mark_eV": -1.4}}, "shares_within_0.3_eV_of_the_valence_band_top_percent": {"Mn 3d": 43, "Br 4p": 43, "F 2p": 11, "the rest": 2}, "shares_within_0.3_eV_of_the_conduction_band_bottom_percent": {"Mn 3d": 5, "F 2p": 2, "Br 4p": 2, "the rest": 91}, "shares_of_the_highest_filled_state_percent": {"Mn 3d": 50, "Br 4p": 28, "F 2p": 20, "the rest": 2}, "shares_of_the_lowest_empty_state_percent": {"Mn 3d": 3, "F 2p": 2, "the rest": 95}}, "structure": {"cell": {"a": 5.514, "c": 4.084}, "sites": [["Rb", "1a", 0, 0, 0], ["Mn", "1d", 0.5, 0.5, 0.5], ["Br", "2e", 0, 0.5, 0.5], ["F", "1c", 0.5, 0.5, 0]], "relaxed_in": "r²SCAN+U+rVV10 (U = 1.7 eV on Mn)", "starting_structure": "a calculated one from the Alexandria database"}, "ground_state": {"method": "r²SCAN+U+rVV10", "program": "our DFT code", "energy_above_hull_meV_per_atom": 25, "magnetic_order": "antiferromagnetic"}, "notes_on_the_results": {"notes": ["The highest energy at which Rb 4p holds most of the states is −8.96 eV, and the next band begins 3.35 eV above that.", "The rest of the states lies in shells that aren't named, such as most elements' outer s, or in no orbital, as between the atoms. At the conduction-band bottom it is so large that the named shells are a poor description. Most metals' empty p shells aren't projected on, so their neighbours' counts and shares take in part of that weight."]}, "run_times": {"this_property": ["Our DFT code, r²SCAN+U+rVV10 single point with density of states (10 atoms, 5×5×5 k-mesh, 10×10×10 k-mesh for the density of states, spin-polarised): 13 s on 16 vCPUs (AMD EPYC)."]}}